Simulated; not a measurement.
{"formula": "Zr3TiCo3", "space_group": "C2/m", "property": "orbital make-up of the electronic states", "method": {"name": "r²SCAN, with Löwdin's projections of the states", "program": "our DFT code", "known_error": "In our tests on 61 crystals, our DFT code and VASP agreed within 0.05 eV on a centre and 1 point on a share nine times in ten, but another choice of orbitals often changes a share by 10 to 60% of itself, and typically moves a centre by 0.1 eV, or by 0.3 for an early metal's d and 0.7 for a metal's p."}, "notes": ["Our DFT code projects the states on free atoms' orbitals, made orthogonal by Löwdin's method, and our own script averages over energy, so counts and shares are approximate.", "A shell's centre is the mean energy of the middle 80% of its filled states, over all its element's atoms, and its marks are the means around their 10% and 90% points. Its count includes its share of the bonds, so a formally empty shell has one too.", "Energies are from the Fermi level, and states are counted down to −12 eV, or −17 for Zr 4d and Ti 3d. A shell may have gaps between its marks, so its centre is a mean and needn't be a level. Weight in a distant band can pull a mark far out, and the centre too.", "Densities of states are of both spins, and are converged to about 5%, except beside narrow peaks and in dips. Those at the Fermi level are averaged over about 0.1 eV, so beside a steep edge they take in its tail.", "The rest of the states lies in shells that aren't named, such as most elements' outer s, or in no orbital, as between the atoms. Most metals' empty p shells aren't projected on, so their neighbours' counts and shares take in part of that weight.", "The remaining notes are on the crystal's structure and ground state.", "r²SCAN puts the magnetic metals Cr, Fe and Co too low in energy beside many of their compounds, so one that has been made can seem unstable, most of all where that element is among its competing phases.", "r²SCAN can give a metal moments that are too large, or that the real one lacks, and can choose the wrong order."], "values": {"filled_shells": {"Zr 4d": {"electrons_per_atom": 3.1, "centre_eV": -2.09, "lower_mark_eV": -3.7, "upper_mark_eV": -0.4}, "Ti 3d": {"electrons_per_atom": 2.9, "centre_eV": -1.94, "lower_mark_eV": -3.4, "upper_mark_eV": -0.5}, "Co 3d": {"electrons_per_atom": 7.9, "centre_eV": -2.04, "lower_mark_eV": -3.2, "upper_mark_eV": -0.9}}, "states_at_the_fermi_level_per_eV_per_atom": 0.71, "mean_states_per_eV_per_atom_in_ranges_from_the_fermi_level": {"−1.5 to 0 eV": 1.11, "−0.3 to 0 eV": 0.72, "0 to 0.3 eV": 0.74, "0 to 1.5 eV": 1.1}, "shares_at_the_fermi_level_percent": {"Zr 4d": 40, "Co 3d": 35, "Ti 3d": 9, "the rest": 15}, "states_at_the_fermi_level_per_eV_per_atom_of_its_element": {"Zr 4d": 0.66, "Ti 3d": 0.47, "Co 3d": 0.58}}, "structure": {"cell": {"a": 9.814, "b": 4.117, "c": 12.05, "beta": 109.27}, "sites": [["Zr", "4i", 0.0016, 0, 0.1343], ["Zr", "4i", 0.1168, 0, 0.4249], ["Zr", "4i", 0.2248, 0, 0.7107], ["Ti", "4i", 0.2827, 0, 0.0933], ["Co", "4i", 0.3675, 0, 0.9365], ["Co", "4i", 0.3875, 0, 0.4286], ["Co", "4i", 0.4973, 0, 0.2768]], "relaxed_in": "r²SCAN", "starting_structure": "a calculated one from the Alexandria database"}, "ground_state": {"method": "r²SCAN", "program": "our DFT code", "energy_above_hull_meV_per_atom": 119, "magnetic_order": "antiferromagnetic"}, "notes_on_the_results": {"notes": ["Within 1.5 eV of the Fermi level the density of states, per eV and atom and averaged over about 0.1 eV, is highest (1.77) at the lower end of that range. Within 1.5 eV of the Fermi level it is lowest (0.69) at −0.10 eV."]}, "run_times": {"this_property": ["Our DFT code, r²SCAN single point with density of states (28 atoms, 324 k-points, 1,792-point k-mesh for the density of states, spin-polarised): 12 min on 16 vCPUs (AMD EPYC)."]}}